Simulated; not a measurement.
{"formula": "Fr2BiCuCl6", "space_group": "Fm-3m", "property": "Bader charges", "method": {"name": "r²SCAN+rVV10, with Bader's analysis of the density", "program": "our DFT code", "known_error": "In our tests on over 100 crystals, our DFT code's and VASP's mean charges of an element differed by 0.01 e in the median, and by about 0.3 e at most, in perchlorates, where our DFT code's match a calculation with all the electrons."}, "notes": ["A Bader charge is not an oxidation state: in a salt it's usually smaller, and in an alloy it also counts how the atoms share the space.", "Our own script averages the atoms' charges, and gives any maximum of the density on a bond between two like atoms of a non-metal or metalloid to those atoms.", "The values leave out spin–orbit coupling.", "The remaining notes are on the crystal's structure and ground state.", "Nearly all the compounds of Fr from which the hull is built are copies of like elements' compounds, so a missing competing phase is likelier than usual.", "r²SCAN binds monovalent Cu in halides too weakly against divalent Cu and the metal, by 0.3 to 0.5 eV for each Cu atom in our tests against measurement. So it makes the real CuCl, CuBr and CuI unstable, and halides with less Cu too stable.", "r²SCAN+rVV10 puts Cu's and Ag's filled d levels too high, so such a compound's gap is typically 1 to 2 eV too narrow, and can close.", "With spin–orbit coupling a gap in r²SCAN+rVV10 is usually too narrow, so it needn't be nearer the real one than the gap without."], "values": {"mean_charges_e": {"Fr": 0.88, "Bi": 1.65, "Cu": 0.77, "Cl": -0.7}, "mean_basin_volumes_Å3": {"Fr": 39.6, "Bi": 20.5, "Cu": 11.9, "Cl": 29.2}}, "structure": {"cell": {"a": 10.466}, "sites": [["Fr", "8c", 0.25, 0.25, 0.25], ["Bi", "4a", 0, 0, 0], ["Cu", "4b", 0.5, 0.5, 0.5], ["Cl", "24e", 0.2606, 0, 0]], "relaxed_in": "r²SCAN+rVV10", "starting_structure": "a guess, made by putting other elements into another crystal's structure, with its cell estimated from like compounds, by learned potentials and a fit to DFT's volumes"}, "ground_state": {"method": "r²SCAN+rVV10", "program": "our DFT code", "energy_above_hull_meV_per_atom": 4, "magnetic_order": "none"}, "run_times": {"this_property": ["Our DFT code, r²SCAN+rVV10 single point with Bader charges (10 atoms, 5×5×5 k-mesh): 36 s on 4 vCPUs (Intel Xeon)."]}}